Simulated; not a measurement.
{"formula": "BaSn3", "space_group": "P6_3/mmc", "property": "surface energy and work function", "of": {"face": "(1 0 -1 1)", "termination": "2 Sn, with Ba at 1.26 Å beneath it as cut"}, "method": {"name": "r²SCAN on a slab", "program": "dft", "known_error": "In our r²SCAN tests, work functions were 0.2 eV too low on average and up to 0.7 (37 faces of 16 crystals), and five elements' mean surface energies within 21% of measurement; compounds' are untested."}, "notes": ["The surface stress is rough: in our test on one face of a metal, it went from 0.8 to 1.9 N/m with the mesh and the thickness.", "The cut breaks 16.0 Ba–Sn (3.69 to 3.73 Å) and 9.6 Sn–Sn (3.24 Å) bonds per nm², for the two new faces together.", "The slab is bare and stoichiometric. A learned potential (PET-OMat) chose its cut and starting positions, from which r²SCAN relaxed it. A reconstruction may have been missed, and no other thickness was tried.", "The values leave out spin–orbit coupling.", "The remaining notes are on the crystal's structure and ground state.", "r²SCAN puts grey tin, the reference for Sn, about 0.1 eV per atom too far below white tin, the metal (against the real difference in Mehl et al., arXiv:2010.07168). So a metal's formation energy can be about 0.1 eV too high for each Sn atom, as our fit to measured intermetallics also finds, with a wide scatter. That changes its energy above the hull only where elemental Sn is a competing phase."], "caution": "Some of these results are doubtful; see the notes after them.", "values": {"surface_energy_J_per_m2": 0.35, "work_function_eV": 3.72, "tensile_surface_stress_averaged_over_directions_N_per_m": 0.6, "outer_atoms_move_out_from_slab_middle_A": {"Sn": 0.03}}, "structure": {"cell": {"a": 7.424, "c": 5.415}, "sites": [["Ba", "2c", "1/3", "2/3", 0.25], ["Sn", "6h", 0.8617, 0.7234, 0.25]], "relaxed_in": "r²SCAN", "starting_structure": "a measured one from the Crystallography Open Database", "slab": {"atoms": 24, "thickness_A": 12.4, "surface_cell": {"a": 7.42, "b": 9.19, "gamma": 66.2}}}, "ground_state": {"method": "r²SCAN", "program": "dft", "energy_above_hull_meV_per_atom": 28, "magnetic_order": "none"}, "notes_on_the_results": {"notes": ["The atoms of so soft a crystal can stay where the learned potential left them, with forces under the limit, so the outer atoms' moves are unsure.", "The remaining notes are on the crystal's structure and ground state.", "Learned potentials relaxed some other structures of this formula and put them higher, and DFT didn't calculate them, so one may still be lower."]}, "run_times": {"this_property": ["The learned potential PET-OMat, first guess at the structure, which DFT may not use (8 atoms): 8 s on 4 vCPUs (AMD EPYC).", "The learned potential PET-OMat, screening and relaxations of candidate slabs, 3 runs (at most 112 atoms): from 27 s (1 face) to 98 s (12 faces) on 16 vCPUs, summing to 2.7 min.", "r²SCAN relaxation in a fixed cell (16 atoms, 35 k-points, cell with vacuum, 4 steps): 40 s on 4 vCPUs (Intel Xeon 6975P-C).", "r²SCAN relaxation in a fixed cell, 2 runs (24 atoms, 25 k-points, cell with vacuum, 5 steps): 19 to 37 s each on 16 vCPUs (AMD EPYC).", "r²SCAN single point, 4 runs: from 11 s (8 atoms, 768 k-points) to 1.7 min (16 atoms, 80 k-points, cell with vacuum) on 4 vCPUs (Intel Xeon), summing to 3.1 min.", "r²SCAN single point, 2 runs (24 atoms, 64 k-points, cell with vacuum): 16 to 42 s each on 16 vCPUs (AMD EPYC).", "Together these used 90 vCPU-minutes.", "These runs were for 3 cuts of its faces together."]}}